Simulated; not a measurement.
{"formula": "PbUO4", "space_group": "Pbcm", "property": "Bader charges", "method": {"name": "r²SCAN, with Bader's analysis of the density", "program": "our DFT code", "known_error": "In our tests on over 100 crystals, our DFT code's and VASP's mean charges of an element differed by 0.01 e in the median, and by about 0.3 e at most, in perchlorates, where our DFT code's match a calculation with all the electrons."}, "notes": ["Sites are numbered by element in the order of the structure's list, and are given only where an element's atoms differ by 0.05 e or more.", "A Bader charge is not an oxidation state: in a salt it's usually smaller, and in an alloy it also counts how the atoms share the space.", "Our own script averages the atoms' charges, and gives any maximum of the density on a bond between two like atoms of a non-metal or metalloid to those atoms.", "The values leave out spin–orbit coupling.", "The remaining notes are on the crystal's structure and ground state.", "Where empty 5f levels set the gap, that in r²SCAN can be far narrower than a hybrid functional's, and we haven't tested it against measurement.", "With spin–orbit coupling a gap in r²SCAN is usually too narrow, so it needn't be nearer the real one than the gap without."], "structure": {"cell": {"a": 5.586, "b": 7.98, "c": 8.248}, "sites": [["Pb", "4d", 0.4947, 0.2049, 0.25], ["U", "4a", 0, 0, 0], ["O", "4c", 0.8425, 0.25, 0], ["O", "4d", 0.1357, 0.0395, 0.25], ["O", "8e", 0.2963, 0.0863, 0.5782]], "relaxed_in": "r²SCAN", "starting_structure": "a calculated one from the Materials Project"}, "values": {"mean_charges_e": {"Pb": 1.49, "U": 3.0, "O": -1.12}, "charges_of_unlike_sites_e": {"O1": -1.17, "O2": -1.2, "O3": -1.06}, "mean_basin_volumes_Å3": {"Pb": 21.2, "U": 14.4, "O": 14.1}}, "ground_state": {"method": "r²SCAN", "program": "our DFT code", "energy_above_hull_meV_per_atom": 0, "magnetic_order": "none"}, "run_times": {"this_property": ["Our DFT code, r²SCAN single point with Bader charges (24 atoms, 120 k-points): 21 s on 16 vCPUs (AMD EPYC)."]}}